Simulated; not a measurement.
{"material": "amorphous Sn₄₅In₃₅Zr₁₄Ge₆ oxide", "nominal_atomic_percent": {"Ge": 2.12, "In": 12.39, "O": 64.6, "Sn": 15.93, "Zr": 4.96}, "how_its_cells_were_made": "The learned potential PET-MAD-S 1.6 cooled 6 melts of about 98 atoms (starting temperature 3300 to 3800 K) at 72 to 84 K/ps, with its pressure corrected to DFT's, to 45% of their starting temperature, and then to 300 K in a few ps. VASP, in r²SCAN+rVV10 without spin, then relaxed each glass's atoms and volume at 0 K. Springs kept the hot anions from pairing. So fast a quench leaves more disorder than a real glass has, and the composition may really crystallise or unmix.", "cell": "Number 5 of 6. One cell's values scatter about the glass's.", "atoms_in_the_cell": {"Ge": 2, "In": 12, "O": 62, "Sn": 15, "Zr": 5}, "structure": {"method": "A learned potential's quench, last relaxed in r²SCAN+rVV10 by our DFT code.", "cubic_cell_side_angstrom": 10.716, "positions_angstrom": {"Ge": [[6.78, 5.09, 4.18], [5.11, 3.05, 8.84]], "In": [[7.33, 0.99, 6.63], [2.73, 8.87, 2.2], [8.33, 0.27, 0.6], [10.09, 5.91, 2.69], [0.84, 0.73, 0.01], [2.18, 5.94, 0.57], [3.06, 3.0, 1.98], [6.66, 9.23, 9.31], [10.18, 9.85, 3.14], [6.08, 0.31, 3.12], [8.5, 2.43, 3.59], [2.51, 8.97, 9.46]], "O": [[8.88, 10.22, 6.44], [4.68, 1.51, 6.15], [0.48, 9.69, 9.35], [3.84, 3.78, 7.69], [9.23, 3.87, 2.28], [3.54, 7.71, 3.97], [6.21, 6.67, 3.64], [10.4, 3.76, 9.27], [4.78, 1.85, 1.75], [0.68, 4.93, 7.14], [4.17, 6.65, 10.23], [2.4, 4.79, 9.5], [6.46, 0.39, 10.4], [8.05, 9.97, 2.38], [3.05, 5.03, 2.24], [6.64, 2.51, 8.12], [7.15, 1.27, 4.64], [4.08, 9.41, 5.88], [5.76, 4.99, 8.78], [0.2, 8.81, 6.78], [7.99, 3.66, 10.51], [10.39, 6.91, 9.3], [9.68, 1.65, 10.69], [0.81, 0.34, 5.77], [9.09, 1.47, 7.81], [9.23, 8.16, 3.93], [8.44, 4.61, 7.38], [2.38, 10.11, 7.55], [9.72, 2.83, 5.37], [6.4, 8.15, 0.74], [1.81, 2.77, 6.37], [2.69, 2.34, 3.94], [1.35, 2.61, 0.9], [4.62, 9.93, 1.98], [4.19, 1.47, 9.05], [7.41, 1.68, 1.92], [2.64, 10.56, 0.4], [9.03, 7.33, 1.45], [6.61, 5.36, 1.36], [8.64, 9.47, 9.85], [6.36, 9.13, 4.04], [1.65, 7.14, 5.68], [1.8, 7.98, 0.44], [2.41, 7.28, 8.22], [1.21, 7.07, 2.77], [6.44, 3.65, 3.3], [1.06, 1.5, 8.69], [0.24, 5.31, 0.87], [4.5, 9.57, 9.37], [6.28, 4.69, 5.8], [10.53, 9.88, 1.14], [1.55, 9.77, 3.68], [7.09, 7.59, 6.13], [6.22, 10.2, 7.48], [4.89, 6.77, 6.94], [0.56, 4.8, 4.26], [4.97, 3.45, 10.54], [9.57, 6.66, 6.47], [10.26, 1.2, 3.29], [3.66, 4.94, 5.04], [7.08, 7.17, 8.94], [8.55, 5.37, 4.29]], "Sn": [[6.11, 6.39, 10.54], [9.85, 4.77, 5.78], [6.83, 5.93, 7.29], [10.13, 8.31, 10.62], [3.81, 5.85, 8.38], [8.89, 8.39, 5.85], [2.29, 5.99, 4.05], [10.18, 3.53, 0.58], [0.58, 6.92, 7.54], [8.55, 3.13, 8.71], [5.22, 7.9, 5.15], [7.38, 8.08, 2.51], [3.67, 3.11, 5.65], [4.56, 0.36, 0.25], [4.29, 0.03, 7.5]], "Zr": [[1.48, 3.41, 8.31], [6.48, 3.36, 1.2], [2.04, 9.13, 5.58], [10.69, 0.06, 7.63], [0.8, 1.97, 4.69]]}}, "density": {"method": "The volume that VASP's r²SCAN+rVV10 gave after the learned potential's quench.", "known_error": "It was 4% from the measured density (root mean square) in 45 oxide glasses and dense films.", "g_per_cm3": 6.41}, "thermal_conductivity": {"method": "Calculated by the harmonic theory of Allen and Feldman, in r²SCAN+rVV10 without spin, by our plane-wave PAW DFT code. That relaxed the cell's atoms again at its volume, to 0.003 eV/Å, and found its force constants by perturbation theory, at 500 eV and Γ. They were interpolated to 4×4×4 wavevectors, with the long-ranged forces of the Born charges. A mode's diffusivity sums its couplings to the others by the heat flux, and we gave that sum's delta function a Gaussian's standard deviation of 1.1 meV, which is four spacings of the lower half of the modes. The modes have Bose–Einstein statistics, and the structure is frozen at every temperature. Anharmonicity, the long free paths of sound waves, any electrons' heat and a film's interfaces are left out.", "known_error": "It usually reads low, and it failed its check on films. For about 55 bulk oxide glasses at room temperature, it gave a median 0.8 of the measured value, and 0.65 to 1.1 for eight in ten. About a quarter of those were measured as diffusivities, which we multiplied by our own heat capacities. For 19 oxide and nitride films the median was 0.8 too, but that range was 0.5 to 1.6, and it predicted the changes between one laboratory's films no better than assuming none. In–Zn and In–Ga–Zn oxides read 0.45 to 0.75, and no oxide of Hf or Zr could be checked. Other temperatures are nearly unchecked, and the cold values can be much lower still, as Si₃N₄'s was at 100 K.", "at_300_k_w_per_m_k": 0.794, "along_x_y_and_z_at_300_k_w_per_m_k": [0.734, 0.835, 0.812], "by_temperature_w_per_m_k": {"100 K": 0.434, "150 K": 0.576, "200 K": 0.675, "250 K": 0.745, "300 K": 0.794, "400 K": 0.855, "500 K": 0.888, "600 K": 0.908}}, "dielectric_response": {"method": "Perturbation theory in r²SCAN+rVV10 by our DFT code, on a shifted 2×2×2 mesh, with the ions' part from the harmonic modes at Γ. One soft mode can dominate that part in a cell.", "known_error": "These weren't themselves checked against measurements. In 356 oxide cells both constants were a median 2% above those of a method in VASP, whose static constant erred by about 25% against measured oxides. That one was 1.6 to 1.8 times too high for five of nine films with much La or Zr, and only 0.4 to 0.6 of the four highest measured constants, those of Nb₂O₅, SrTa₂O₆, LaLuO₃ and a bismuth borate.", "electronic_dielectric_constant": 4.29, "static_dielectric_constant": 14.6, "mean_born_charges_e": {"Ge": 3.7, "In": 3.35, "O": -2.15, "Sn": 4.08, "Zr": 4.93}}, "run_times": ["r²SCAN+rVV10 relaxation, perturbation theory with a field and Allen–Feldman sums in our DFT code (96 atoms): 540 s on 16 vCPUs (AMD EPYC)."]}